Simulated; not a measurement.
{"formula": "Bi4Se3S3", "space_group": "Pmc2_1", "property": "point defect", "of": {"defect": "Pb on Bi's site", "site": ["Bi", "2a", 0, 0.0877, 0]}, "method": {"name": "HSE06 supercell at one k-point, with the atoms held where r²SCAN+rVV10 left them after a search in PBEsol, and corrected for its size", "program": "VASP 6.6.1, with our DFT code for the band gap and the permittivities, and pydefect 0.10.1 for the correction", "known_error": "Only two deep acceptors' levels were checked, which were 0.06 and 0.13 eV deeper than measured."}, "notes": ["Spin–orbit coupling is left out, and could move a level in the 6p shell of Pb by half an eV or more, though hardly one in its 6s shell.", "Only the nearest neighbours are listed, so longer bonds may be left out.", "The remaining notes are on the crystal's structure and ground state.", "Without spin–orbit coupling, the gap in r²SCAN+rVV10 of a compound of Pb, Bi or Po can be far wider than the real one, as it is in PbTe and Bi₂Te₃.", "With spin–orbit coupling a gap in r²SCAN+rVV10 is usually too narrow, so it needn't be nearer the real one than the gap without."], "caution": "Some of these results are doubtful; see the notes after them.", "values": {"host_band_gap_eV": 1.68, "stable_charges": [1, -1], "transition_levels": [{"charges": "+1/-1", "above_valence_band_eV": 0.4, "below_conduction_band_eV": 1.28}]}, "structure": {"cell": {"a": 4.062, "b": 11.312, "c": 11.572}, "sites": [["Bi", "2a", 0, 0.0877, 0], ["Bi", "2a", 0, 0.2911, 0.3265], ["Bi", "2b", 0.5, 0.2114, 0.6505], ["Bi", "2b", 0.5, 0.4215, 0.9702], ["Se", "2a", 0, 0.0469, 0.7099], ["Se", "2a", 0, 0.3846, 0.5433], ["Se", "2b", 0.5, 0.1177, 0.4337], ["S", "2a", 0, 0.3075, 0.8651], ["S", "2b", 0.5, 0.1991, 0.1063], ["S", "2b", 0.5, 0.4456, 0.2738]], "relaxed_in": "r²SCAN+rVV10", "starting_structure": "a calculated one from the Materials Project"}, "ground_state": {"method": "r²SCAN+rVV10", "program": "our DFT code", "energy_above_hull_meV_per_atom": 11, "magnetic_order": "none"}, "notes_on_the_results": {"notes": ["Charges from +1 to −1 were calculated, in a supercell of 60 atoms whose images lie 11.3 Å apart. There, at one mean-value k-point, away from Γ, VASP relaxed eleven defect structures with PBEsol, and then, with r²SCAN+rVV10, the best at each charge that the defect held. A relaxation stops, often at its first step in the second functional, once it is predicted to gain under 4 meV more in the first or 8 meV in the second, and that gain is counted. One that runs out of steps may have up to 50 meV left. The size correction (after Kumagai and Oba) uses a static permittivity of 20 to 107 by axis. Of three sites it is on the one that is lowest at a charge of −1, by 0.06 and 0.16 eV in PBEsol. Its other charges were started only there, and on another site its levels may differ. Of the four sites that Bi has, only three were calculated.", "VASP then ran HSE06 on two of the defect's structures and on the perfect cell, with the atoms held. Those are the states that were stable in r²SCAN or might become so, and the hybrid hasn't tested any other charge. The valence-band top is the perfect cell's highest level, moved by r²SCAN's step from its k-point to the true top, and the gap of 1.7 eV is HSE06's by our DFT code. These values leave out spin–orbit coupling, which narrows the ground state's gap by 0.51 eV.", "As the Fermi level rises through the gap, the defect's charge goes from +1 to −1. (+1/−1) lies 0.40 eV above the valence-band top and 1.28 eV below the conduction-band bottom. It takes more than one electron at once (negative U), and there the charge 0 lies 0.40 eV higher by a hydrogen-like estimate.", "Counting from the valence-band top, the study from r²SCAN+rVV10's energies, in the same gap, has (+1/−1) at 0.28 eV.", "At a charge of −1, it has 3 S at 2.83 to 2.95 Å and 4 Se at 3.00 to 3.38 Å, where Bi had 3 S at 2.69 to 2.94 Å and 4 Se at 2.87 to 3.39 Å. At a charge of +1, it has 3 S at 2.81 to 2.97 Å and 4 Se at 2.87 to 3.27 Å, where Bi had 3 S at 2.69 to 2.94 Å and 4 Se at 2.87 to 3.39 Å, and lies 0.6 Å off the site, and 2 S atoms have moved 0.7 to 0.8 Å off their sites, and two S have formed a bond of 2.10 Å."]}, "run_times": {"this_property": ["Our DFT code, r²SCAN single point, 2 runs (20 atoms): 25 s (20 k-points) and 49 s (84 k-points) on 4 vCPUs (AMD EPYC).", "Our DFT code, r²SCAN single point with band energies, 2 runs (20 atoms, 20 k-points): 19 s (bands at 18 k-points) and 28 s (bands at 59 k-points) on 16 vCPUs (AMD EPYC).", "Our DFT code, r²SCAN single point with band energies, 2 runs (20 atoms): 31 s (20 k-points, bands at 7 k-points) and 41 s (63 k-points, bands at 4 k-points) on 4 vCPUs (AMD EPYC).", "Our DFT code, HSE06 single point with band energies (20 atoms, 32 k-points, bands at 3 k-points): 3.5 min on 32 vCPUs (AMD EPYC).", "Our DFT code, r²SCAN DFPT Γ-point phonons, permittivity and Born charges with their ground state (20 atoms, 40 k-points, further k-points of its own for the field's response): 5.7 min on 16 vCPUs (AMD EPYC).", "pydefect, finite-size charge corrections, 12 runs: 2 to 5 s each on 4 vCPUs, summing to 36 s.", "Its runs, timed or not, include those on the perfect crystal, and the semilocal search for the defect's structures."]}}